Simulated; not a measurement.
{"material": "amorphous P₀.₈Ti₀.₂O₂.₄ on Si", "family": "amorphous insulators on silicon, germanium and other cubic channels", "design": {"channel": "Si", "host": "P", "guest": "Ti", "share": 0.2, "nitrogen": 0}, "what": "one cell of amorphous P₀.₈Ti₀.₂O₂.₄", "formula": "Ti6O72P24", "method": "Quenched from the melt with the learned potential PET-MAD, which also gave the vibrations, and relaxed with its cell in r²SCAN (our DFT code). The gap with vibrations is from one snapshot, so its difference from the gap at rest is noisy. A gap is at Γ. It passes over one filled level for every 20 anions, and up to as many empty ones that are spread over fewer than ten atoms. The optical permittivity is from r²SCAN in VASP.", "check_against_measurements": {"summary": "This method failed its check, against internal photoemission from one group on 12 channels and photoemission from seven groups on silicon. Between channels, a change in the insulator's conduction edge over the channel's valence edge was 0.68 eV off (root mean square), where 0.5 was allowed and predicting no change gives 0.70. A change of insulator was 0.69 eV off for electrons, against 0.64, and 0.87 for holes, against 0.92. Without silica, both were about twice as far off as predicting no change. Against internal photoemission, the conduction edges of insulators other than silica lay 0.5 eV too low on silicon, on average, and 0.5 eV too high on germanium. Barriers for holes were 0.7 eV too high on average, and Al₂O₃'s and HfO₂'s on silicon 0.9 to 2.3 eV too high. Nine of the alloy channels weren't compared, SiGe among them. The channel's gap, which the barrier for electrons subtracts, is unchecked, as are the density, the permittivity and the bonds.", "properties": {}}, "caveats": ["By our own rule, a cell is partly crystallised if its cations' strongest Bragg peak is over half a perfect crystal's. Glassy ones have 0.15 to 0.4 of it, and some lie between.", "The hybrid's gaps of these glasses can miss those of real films by about 2 eV either way. Silica's is 9.9 eV against a measured 8.9 (Afanas'ev and Stesmans, 2000)."], "quench_ps": 13.8, "partly_crystallised": false, "density_g_cm3": 2.269, "optical_permittivity_zz": 2.5, "gap_ev": {"r2scan": 3.26, "hse06": 4.508, "dielectric_dependent_pbe0": 6.798, "dielectric_dependent_pbe0_with_vibrations": 6.479}, "cations": {"P": {"anions_around": 4.042, "median_bond_angstrom": 1.563}, "Ti": {"anions_around": 5.333, "median_bond_angstrom": 1.939}}, "largest_force_left_ev_angstrom": 0.261, "structure_from_learned_potential": {"lattice_angstrom": [[12.597, 0.0, 0.0], [0.0, 12.597, 0.0], [0.0, 0.0, 12.597]], "sites_fractional": [["O", 0.5162, 0.9696, 0.8991], ["O", 0.5341, 0.7767, 0.8348], ["O", 0.5069, 0.8138, 0.0296], ["O", 0.211, 0.2134, 0.4667], ["P", 0.3095, 0.5296, 0.9045], ["Ti", 0.0312, 0.3628, 0.5716], ["O", 0.7396, 0.4211, 0.7383], ["P", 0.2798, 0.7614, 0.9551], ["O", 0.2568, 0.8345, 0.7033], ["O", 0.1094, 0.8318, 0.169], ["P", 0.2632, 0.2791, 0.5596], ["O", 0.4559, 0.5231, 0.4523], ["O", 0.5939, 0.5071, 0.2594], ["O", 0.1878, 0.6529, 0.7227], ["O", 0.3798, 0.4738, 0.8334], ["P", 0.0824, 0.2111, 0.446], ["P", 0.8763, 0.9881, 0.3292], ["P", 0.3753, 0.4723, 0.5378], ["O", 0.9152, 0.4515, 0.0433], ["P", 0.4869, 0.8599, 0.9128], ["O", 0.7667, 0.3787, 0.1314], ["O", 0.3274, 0.2226, 0.6358], ["O", 0.2916, 0.5422, 0.5782], ["P", 0.2845, 0.7133, 0.6688], ["O", 0.4692, 0.6519, 0.1961], ["O", 0.6521, 0.8021, 0.4502], ["O", 0.6344, 0.5856, 0.7856], ["O", 0.9271, 0.9607, 0.4371], ["O", 0.9033, 0.3447, 0.654], ["O", 0.4037, 0.8819, 0.2526], ["O", 0.8675, 0.6328, 0.4068], ["O", 0.4754, 0.447, 0.6135], ["O", 0.8324, 0.0906, 0.3054], ["P", 0.6876, 0.8204, 0.3331], ["O", 0.3582, 0.8429, 0.9027], ["O", 0.3928, 0.6832, 0.7016], ["O", 0.1697, 0.7707, 0.9244], ["O", 0.8354, 0.5768, 0.8067], ["O", 0.5346, 0.8248, 0.6111], ["O", 0.5715, 0.6197, 0.5868], ["O", 0.8999, 0.4947, 0.2465], ["P", 0.8439, 0.4737, 0.1387], ["P", 0.723, 0.5148, 0.8218], ["P", 0.558, 0.51, 0.5348], ["O", 0.6352, 0.9874, 0.5314], ["O", 0.6524, 0.457, 0.4969], ["O", 0.0122, 0.6924, 0.528], ["Ti", 0.8064, 0.3463, 0.9864], ["O", 0.9511, 0.9372, 0.241], ["P", 0.1161, 0.5659, 0.7786], ["Ti", 0.9967, 0.8429, 0.494], ["O", 0.2565, 0.745, 0.5498], ["O", 0.0713, 0.4869, 0.7074], ["O", 0.0323, 0.2091, 0.5601], ["O", 0.6863, 0.2728, 0.9221], ["O", 0.5051, 0.4979, 0.0682], ["O", 0.8851, 0.7101, 0.9553], ["O", 0.4802, 0.8923, 0.4347], ["P", 0.5775, 0.8891, 0.5182], ["P", 0.7567, 0.1768, 0.8874], ["O", 0.8527, 0.2052, 0.9633], ["O", 0.8396, 0.633, 0.6011], ["O", 0.5022, 0.0541, 0.3082], ["P", 0.927, 0.6078, 0.5085], ["O", 0.891, 0.3734, 0.854], ["O", 0.7185, 0.4738, 0.9325], ["O", 0.7811, 0.8956, 0.3276], ["O", 0.1102, 0.886, 0.5741], ["P", 0.2316, 0.8723, 0.5821], ["O", 0.1854, 0.5246, 0.874], ["O", 0.2967, 0.953, 0.5338], ["O", 0.0492, 0.8139, 0.3621], ["O", 0.0588, 0.1299, 0.3679], ["O", 0.9651, 0.4971, 0.5184], ["O", 0.0276, 0.6283, 0.8399], ["O", 0.8661, 0.8312, 0.5814], ["Ti", 0.5658, 0.7094, 0.706], ["O", 0.7129, 0.7166, 0.282], ["O", 0.785, 0.5833, 0.1312], ["P", 0.8256, 0.7462, 0.6543], ["O", 0.3344, 0.6513, 0.9161], ["Ti", 0.4296, 0.7822, 0.146], ["O", 0.3064, 0.7623, 0.0761], ["O", 0.7943, 0.223, 0.7657], ["O", 0.0554, 0.3327, 0.4261], ["O", 0.3063, 0.4915, 0.0248], ["O", 0.9359, 0.7395, 0.2207], ["P", 0.4001, 0.4241, 0.0818], ["P", 0.5039, 0.5336, 0.1935], ["Ti", 0.8433, 0.6367, 0.2573], ["P", 0.8383, 0.3373, 0.7526], ["O", 0.7239, 0.0678, 0.8745], ["P", 0.908, 0.6678, 0.8517], ["O", 0.5918, 0.8703, 0.2724], ["O", 0.3938, 0.4643, 0.204], ["O", 0.3343, 0.3658, 0.4908], ["O", 0.903, 0.7494, 0.7539], ["O", 0.4004, 0.313, 0.0562], ["P", 0.0206, 0.8297, 0.2416], ["O", 0.1741, 0.3521, 0.6044], ["P", 0.4886, 0.9412, 0.3185], ["O", 0.7137, 0.7571, 0.6917]]}, "structure_after_r2scan": {"lattice_angstrom": [[12.391, 0.424, 0.312], [0.424, 10.413, 0.14], [0.312, 0.14, 12.408]], "sites_fractional": [["O", 0.4634, 0.0599, 0.8573], ["O", 0.5201, 0.821, 0.8139], ["O", 0.4816, 0.8812, 0.0052], ["O", 0.271, 0.2291, 0.452], ["P", 0.287, 0.5332, 0.9486], ["Ti", 0.0596, 0.3367, 0.5925], ["O", 0.7716, 0.3844, 0.7362], ["P", 0.2452, 0.8302, 0.9584], ["O", 0.2921, 0.8193, 0.6394], ["O", 0.1105, 0.7288, 0.1419], ["P", 0.2845, 0.182, 0.574], ["O", 0.4627, 0.4601, 0.4959], ["O", 0.5542, 0.5422, 0.2894], ["O", 0.2077, 0.6539, 0.7435], ["O", 0.3755, 0.474, 0.8826], ["P", 0.1641, 0.3156, 0.4117], ["P", 0.9164, 0.0162, 0.2821], ["P", 0.4167, 0.4044, 0.6073], ["O", 0.8806, 0.3806, 0.0717], ["P", 0.4555, 0.9246, 0.883], ["O", 0.7069, 0.3262, 0.1355], ["O", 0.3201, 0.047, 0.5864], ["O", 0.3198, 0.4878, 0.6533], ["P", 0.3084, 0.658, 0.655], ["O", 0.4299, 0.6962, 0.1826], ["O", 0.6649, 0.8965, 0.4534], ["O", 0.6537, 0.5926, 0.7692], ["O", 0.9764, 0.0005, 0.3878], ["O", 0.9497, 0.2566, 0.6819], ["O", 0.4342, 0.9852, 0.2281], ["O", 0.8531, 0.6168, 0.4136], ["O", 0.5292, 0.4089, 0.6587], ["O", 0.8825, 0.1414, 0.2379], ["P", 0.6977, 0.8927, 0.3318], ["O", 0.3319, 0.8854, 0.8759], ["O", 0.4213, 0.6591, 0.6973], ["O", 0.1354, 0.8521, 0.9249], ["O", 0.8511, 0.5675, 0.8139], ["O", 0.5129, 0.8609, 0.5867], ["O", 0.5939, 0.6161, 0.5663], ["O", 0.8319, 0.4329, 0.2734], ["P", 0.7934, 0.4198, 0.1584], ["P", 0.7372, 0.5002, 0.817], ["P", 0.586, 0.475, 0.5444], ["O", 0.587, 0.088, 0.5667], ["O", 0.6765, 0.4006, 0.4933], ["O", 0.0062, 0.6711, 0.5257], ["Ti", 0.7774, 0.2808, 0.9973], ["O", 0.9795, 0.9224, 0.1973], ["P", 0.1218, 0.563, 0.7931], ["Ti", 0.009, 0.8457, 0.4672], ["O", 0.2649, 0.6576, 0.5346], ["O", 0.0893, 0.4638, 0.7218], ["O", 0.0688, 0.2399, 0.468], ["O", 0.6652, 0.2188, 0.907], ["O", 0.4744, 0.4735, 0.1055], ["O", 0.8684, 0.742, 0.9561], ["O", 0.4825, 0.9891, 0.4182], ["P", 0.5578, 0.9709, 0.519], ["P", 0.7338, 0.091, 0.8847], ["O", 0.8134, 0.103, 0.9788], ["O", 0.8246, 0.6486, 0.6084], ["O", 0.4976, 0.1964, 0.3031], ["P", 0.91, 0.5897, 0.5179], ["O", 0.8932, 0.3, 0.8776], ["O", 0.7134, 0.4509, 0.9284], ["O", 0.8148, 0.929, 0.3191], ["O", 0.1338, 0.8696, 0.5284], ["P", 0.2557, 0.8167, 0.5189], ["O", 0.1692, 0.5141, 0.903], ["O", 0.3123, 0.8551, 0.4195], ["O", 0.0457, 0.7669, 0.3376], ["O", 0.1691, 0.3365, 0.2957], ["O", 0.9342, 0.4524, 0.5494], ["O", 0.0259, 0.6583, 0.8304], ["O", 0.8749, 0.8759, 0.5628], ["Ti", 0.5625, 0.7336, 0.6894], ["O", 0.6913, 0.7595, 0.2902], ["O", 0.7492, 0.564, 0.1417], ["P", 0.816, 0.7934, 0.6449], ["O", 0.2914, 0.681, 0.9642], ["Ti", 0.407, 0.8619, 0.1312], ["O", 0.2758, 0.879, 0.0709], ["O", 0.8044, 0.1369, 0.7714], ["O", 0.1533, 0.4293, 0.4921], ["O", 0.2712, 0.4811, 0.0679], ["O", 0.9156, 0.7016, 0.2087], ["P", 0.3628, 0.4037, 0.1371], ["P", 0.4661, 0.5548, 0.2163], ["Ti", 0.8036, 0.619, 0.2688], ["P", 0.8597, 0.2667, 0.7678], ["O", 0.6949, 0.9661, 0.8666], ["P", 0.8992, 0.694, 0.8506], ["O", 0.6255, 0.9948, 0.2704], ["O", 0.3559, 0.483, 0.2487], ["O", 0.3855, 0.2663, 0.6069], ["O", 0.8812, 0.7924, 0.7512], ["O", 0.3604, 0.2664, 0.131], ["P", 0.0215, 0.7726, 0.2154], ["O", 0.1867, 0.238, 0.6421], ["P", 0.5023, 0.0578, 0.3045], ["O", 0.6988, 0.8256, 0.6695]]}, "run_times": ["r²SCAN and HSE06 on the channel's crystal in our DFT code (8 atoms): 26 s on 16 vCPUs (Intel Xeon).", "melt, quench and vibrations of the glass with PET-MAD, 6 runs (102 atoms): 965 to 1,821 s each on 4 vCPUs (AMD EPYC, Intel Xeon).", "r²SCAN relaxation of the glass in our DFT code, 6 runs (102 atoms): 288 to 1,166 s each on 16 vCPUs (AMD EPYC, Intel Xeon).", "levels of the glass in our DFT code, once with HSE06 and twice with dielectric-dependent PBE0, 6 runs (102 atoms): 188 to 646 s each on 16 vCPUs (AMD EPYC, Intel Xeon).", "melt and quench of the insulator on the channel with PET-MAD, 10 runs (223 atoms): 988 to 1,651 s each on 16 vCPUs (AMD EPYC).", "r²SCAN relaxation of the stack in our DFT code, 10 runs (223 atoms): 173 to 379 s each on 16 vCPUs (AMD EPYC, Intel Xeon)."]}